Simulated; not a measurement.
{"formula": "Ag2Au2Zn", "space_group": "Cmc2_1", "property": "electric field gradients and quadrupole couplings", "method": {"name": "r²SCAN", "program": "dft", "known_error": "These runs use's own PAW data, which differ from the ground state's."}, "notes": ["The gradients are for atoms at rest. Vzz is the tensor's principal value of largest size. A coupling is the size of eQVzz/h, for the isotope's tabulated quadrupole moment Q (Stone, IAEA, INDC(NDS)-0833, 2021). A site's number counts its element's sites in the structure's order.", "Spin–orbit coupling is left out, which can move the gradients at and beside Au. In our tests it moved some heavy elements' by next to nothing, and Bi's in Bi₂Se₃ by over half."], "caution": "Some of these results are doubtful; see the notes after them.", "values": {"sites": {"Ag1": {"Vzz_1e21_V_per_m2": -2.16, "asymmetry": 0.48}, "Ag2": {"Vzz_1e21_V_per_m2": -2.04, "asymmetry": 0.7}, "Au1": {"Vzz_1e21_V_per_m2": 7.75, "asymmetry": 0.85, "Vzz_axis": "at 65° to its shortest bond (to Zn)", "isotope": "197Au", "quadrupole_coupling_size_MHz": 103, "highest_NQR_line_MHz": 57.2}, "Au2": {"Vzz_1e21_V_per_m2": 11.7, "asymmetry": 0.11, "Vzz_axis": "at 63° to its shortest bond (to Zn)", "isotope": "197Au", "quadrupole_coupling_size_MHz": 154, "highest_NQR_line_MHz": 77.4}, "Zn": {"Vzz_1e21_V_per_m2": 5.47, "asymmetry": 0.27, "isotope": "67Zn", "quadrupole_coupling_size_MHz": 16.1, "highest_NQR_line_MHz": 4.77}}}, "structure": {"cell": {"a": 4.33, "b": 14.624, "c": 5.44}, "sites": [["Ag", "4a", 0, 0.0246, 0], ["Ag", "4a", 0, 0.2149, 0.0933], ["Au", "4a", 0, 0.164, 0.5922], ["Au", "4a", 0, 0.4039, 0.7927], ["Zn", "4a", 0, 0.3955, 0.305]], "relaxed_in": "r²SCAN", "starting_structure": "a calculated one from the Alexandria database"}, "ground_state": {"method": "r²SCAN", "program": "dft", "energy_above_hull_meV_per_atom": 51, "magnetic_order": "none"}, "notes_on_the_results": {"notes": ["By Löwdin's projections in the DFT code, Au1's d orbitals hold 9.80 electrons, and dxy + dx²−y² − (dxz + dyz)/2 − dz² is −0.02, with z along the axis of Vzz; Au2's d orbitals hold 9.80 electrons, and dxy + dx²−y² − (dxz + dyz)/2 − dz² is −0.02, with z along the axis of Vzz. These counts move charge from anions to cations, so they compare only between sites with like neighbours, and to about 0.03 electron. A positive imbalance makes Vzz more positive, but uneven p orbitals, which aren't counted, often outweigh it.", "The gradient at Au1 and Au2 is less sure than the known error says. Those of linear gold(I) were 11 to 38% too small, and those of square-planar gold(III) up to 1.9 mm/s off, most of all where the measured one is near zero.", "At Ag1, Ag2 and Zn, a coarser mesh of k-points may change the gradient by up to a quarter, or by 0.04 × 10²¹ V/m² where it is small.", "Where the asymmetry is near 1, Vzz's sign and axis say little.", "The remaining notes are on the crystal's structure and ground state.", "Another structure of this formula, one from Alexandria in space group C2/c, lies 16 meV per atom below the crystal."]}, "run_times": {"this_property": ["r²SCAN single point with electric field gradients (10 atoms, 2,352 k-points): 84 s on 16 vCPUs (Intel Xeon).", "r²SCAN single point with electric field gradients on a coarser k-mesh as a check (10 atoms, 1,200 k-points): 1.7 min on 4 vCPUs (Intel Xeon).", "r²SCAN single point (10 atoms, 576 k-points): 2.3 min on 4 vCPUs (Intel Xeon).", "Together these used 38 vCPU-minutes."]}}